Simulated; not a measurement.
{"formula": "Nd2CoMnO6", "space_group": "P2_1/c", "property": "magnetic ordering temperature, exchange couplings and magnons", "method": {"name": "r²SCAN+U (U = 2.3 eV on Co and 1.7 eV on Mn) fit to collinear orders' energies, with a classical Monte Carlo", "program": "Our DFT code and UppASD 6.0.2", "known_error": "On oxides and fluorides with a U it was mostly too low, and came within a quarter of the measured ordering temperature for 7 of 9 in our first test but only 1 of 11 in a second, where it gave 0.1 to 2 times the measured one, and it was far too high for a ferromagnetic iodide."}, "notes": ["The couplings are from the energies of collinear orders, with the relaxed crystal held. 26 runs were made, in cells of up to 40 atoms. The k-meshes have 24 to 36 points.", "The magnons are from linear spin-wave theory without anisotropy.", "The Curie–Weiss temperature is much rougher than an ordering temperature, and can have the wrong sign where couplings compete.", "A coupling's neighbours are the number of such pairs that an atom of its first site has, on average.", "With the same couplings, quantum spins S would have mean-field and Curie–Weiss temperatures (S + 1)/S times as large as these classical ones.", "With a U the couplings and magnons may still be too strong. Classical spins order too low, which can hide that in the temperature.", "The remaining notes are on the crystal's structure and ground state.", "Nd is calculated as trivalent, with its 4f electrons held in the core, so their moment and levels are left out. Its PAW file is pslibrary's, regenerated with an added f projector that was set by agreement with VASP.", "In our tests on oxides, the gap in r²SCAN with a U missed measured ones by 0.5 eV on average, and was about as often too wide as too narrow.", "r²SCAN+U can choose the wrong magnetic order, or give one to a crystal that really has none."], "structure": {"cell": {"a": 5.423, "b": 5.555, "c": 9.41, "beta": 125.07}, "sites": [["Nd", "4e", 0.2616, 0.0514, 0.7498], ["Co", "2a", 0, 0, 0], ["Mn", "2d", 0.5, 0, 0.5], ["O", "4e", 0.1773, 0.0195, 0.2594], ["O", "4e", 0.2617, 0.7007, 0.0423], ["O", "4e", 0.3471, 0.2198, 0.0451]], "relaxed_in": "r²SCAN+U (U = 2.3 eV on Co and 1.7 eV on Mn)", "starting_structure": "a calculated one from the Materials Project"}, "values": {"curie_temperature_without_4f_moments_K": 211, "mean_field_temperature_without_4f_moments_K": 310, "curie_weiss_temperature_without_4f_moments_K": 310, "model_keeps_the_order": true, "magnon_bandwidth_meV": 113, "spin_wave_stiffness_meV_Å2": 110, "exchange_stiffness_pJ_per_m": 2.3, "mean_spins_with_what_they_induce_μB": {"Co": 3.0, "Mn": 3.0}, "chief_couplings": [{"pair": "Co–Mn", "distance_Å": 3.85, "neighbours": 2, "J_meV": 11.8}, {"pair": "Co–Mn", "distance_Å": 3.88, "neighbours": 2, "J_meV": 18.9}, {"pair": "Co–Mn", "distance_Å": 3.88, "neighbours": 2, "J_meV": 11.8}, {"pair": "Co–Co", "distance_Å": 5.46, "neighbours": 4, "J_meV": 0.44}, {"pair": "Co–Co", "distance_Å": 7.76, "neighbours": 2, "J_meV": -4.2}, {"pair": "Mn–Mn", "distance_Å": 5.47, "neighbours": 4, "J_meV": -0.43}, {"pair": "Mn–Mn", "distance_Å": 7.7, "neighbours": 2, "J_meV": -0.5}]}, "ground_state": {"method": "r²SCAN+U", "program": "our DFT code", "energy_above_hull_meV_per_atom": 0, "magnetic_order_without_4f_moments": "ferromagnetic"}, "notes_on_the_results": {"notes": ["They are fitted to E = −Σ J e·e over pairs of unit vectors, so a positive J favours parallel spins. There are 16 couplings, out to 7.8 Å, which take in those of longer bonds. Of the couplings, 9 are too small to tell from none, and taken as none. The fit has no separate term for 2 bonds within that reach. The fit misses the energies by 0.33 meV per spin, where those energies span 85 meV per spin. The 4f spins of Nd are left out, since those electrons are held in the core. So these results are for the other spins alone. In the real crystal the 4f spins couple to those, which can change the order, its temperature and its magnons, most where the other spins' own couplings are weak.", "All of one atom's couplings add up to: Co +78.2, Mn +82.0 meV.", "In the model this order is stable against every small turn, so no spiral, canting or other order lies lower."]}, "run_times": {"this_property": ["Our DFT code, r²SCAN+U single point, 24 runs (spin-polarised): from 14 s (20 atoms, 36 k-points) to 56 s (40 atoms, 3×3×3 k-mesh) on 16 vCPUs (AMD EPYC), summing to 14 min.", "Our DFT code, r²SCAN+U single point, 2 runs (20 atoms, 36 k-points, spin-polarised): 25 to 41 s each on 4 vCPUs (AMD EPYC).", "UppASD, classical Heisenberg Monte Carlo temperature scan with the model's ground state and spin waves (4 spins and 24 couplings per cell, supercells of some thousands of spins): 41 s on 16 vCPUs (AMD EPYC).", "Together these used 4.0 vCPU-hours."]}}